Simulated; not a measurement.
{"material": "amorphous SiO₂/largely crystalline HfO₂ with an oxide layer of 50% Ca and 50% Po", "family": "dipole layers between amorphous silica and largely crystalline hafnia", "design": {"dopant": "Ca", "codopant": "Po", "share": 50}, "added_cations_1e14_per_cm2": {"Ca": 3.63, "Po": 3.63}, "method": "Learned potentials made this structure. NEP89 quenched the two films, and PET-MAD relaxed them, and then, with every mass set to 25 u, melted the middle of the stack at 5000 K, held it at 3200 K for 4.5 ps, cooled it to 1400 K in 9 ps and then to 100 K, and relaxed it. r²SCAN at 500 eV (PAW, Γ point, dipole correction) then relaxed it for up to 12 steps, towards 0.12 eV/Å. Atoms tagged 0 stayed where the potentials put them, and those tagged 2 moved as one body. The undoped stacks' and crystalline oxides' values were calculated beforehand in the DFT code, with the same PAW files. A threshold shift is the vacuum step of a blank, which is the same stack with a layer of HfO₂, less this stack's.", "check_against_measurements": "This method missed its check: for six elements, differences between mean shifts were 0.32 V off, where 0.25 was allowed and predicting no change gives 0.44. That supports a large change's direction, and not its size. The other quantities are unchecked. No measured shift was compared for Ca. No measured shift was compared for Po.", "limits": "There is no silicon channel, gate metal or fixed charge, and the layer was put at the interface by hand. The potentials have no explicit long-range electrostatics. PET-MAD's energies favour large dipoles more than r²SCAN's do, so it probably exaggerates differences between layers. The slab's free faces can set its gap. The melt's height is fixed by an assumed volume for each oxide, which the added thickness mostly repeats.", "note": "This is one small glass. Its step scatters from glass to glass by 0.6 to 1.2 V, depending on the layer, so only the mean of many is a prediction. A state's shares are as the DFT code divides it among the atoms, and another division would give other shares.", "zero_of_the_shifts": "The blank only adds HfO₂ to HfO₂, which should shift nothing, yet its vacuum step lies 0.26 ± 0.05 V from that of the stack with no layer, for an unknown cause. So the zero of these shifts is unsure by about that much, and those from the blank were mostly more negative than the measured ones.", "threshold_shift_of_all_cells_V": {"mean": -0.968, "standard_error": 0.074, "cells": 127, "mean_from_the_stack_with_no_layer": -0.707}, "r2SCAN": {"vacuum_step_hafnia_less_silica_eV": 0.4, "slab_gap_eV": 2.274, "highest_filled_state_shares": {"O": 0.95, "Si": 0.0, "Hf": 0.05, "Ca": 0.0, "Po": 0.0}, "lowest_empty_state_shares": {"O": 0.45, "Si": 0.03, "Hf": 0.0, "Ca": 0.02, "Po": 0.51}, "threshold_shift_V": -1.828, "largest_force_left_eV_per_angstrom": 0.341, "dopants": {"Ca": {"effective_coordination_number": 4.53, "oxygen_bond_angstrom": 2.342, "share_of_its_oxygens_on_Si": 0.69, "share_of_its_oxygens_on_Hf": 0.31}, "Po": {"effective_coordination_number": 3.66, "oxygen_bond_angstrom": 2.088, "share_of_its_oxygens_on_Si": 0.62, "share_of_its_oxygens_on_Hf": 0.25}}, "Si_O_Si_bridges": 38, "oxygens_on_one_Si": 20, "O_O_bonds": 0}, "structure_from_the_learned_potentials": {"cell_angstrom": [10.5, 10.5, 29.0], "elements": "O Si Si Si O O O Si O O O Si Si O Si O Si Si Si O Si O O Si O O O Si Si O O O O O Si O O Si O O Si O O O O Si O O Si O O O O Si O Si O O O Si Si O O Si O O O O O O O O O O O O O O O Hf O O O Hf O O O Hf O O Hf O Hf O O O O Hf O O O Hf O O Hf O O Hf Hf Hf O O O Hf O Hf O O O O O Hf Hf Hf Hf O O O Hf Hf O O Hf O O O Hf Hf Hf O Hf O O O Ca Ca Po O Po O Po O O O Ca O O O O O Ca Po O O", "tags": "00111100000110111001000110100110001110100111110011010100111110001101111012212111111212121221211121122221122121122121221212122111122212221121222111111111111111111111", "positions_angstrom": [[3.377, 3.662, 5.792], [4.443, 4.417, 6.776], [7.385, 6.9, 8.683], [4.345, 2.426, 15.526], [9.076, 6.32, 11.852], [2.862, 6.924, 11.374], [4.053, 10.207, 8.241], [3.452, 9.07, 7.238], [10.32, 10.194, 5.606], [0.429, 7.787, 6.889], [9.6, 4.135, 7.104], [5.965, 1.188, 13.378], [5.027, 0.083, 9.467], [0.727, 4.237, 5.149], [3.13, 7.03, 16.276], [4.601, 1.674, 9.643], [1.615, 7.969, 11.193], [1.226, 7.245, 8.238], [0.24, 4.218, 8.222], [4.908, 10.422, 13.289], [5.361, 7.169, 6.721], [0.87, 9.965, 8.061], [9.397, 2.346, 5.115], [10.275, 6.519, 12.97], [0.9, 1.288, 9.773], [4.699, 8.564, 6.334], [9.158, 0.041, 9.574], [9.644, 3.925, 5.517], [10.428, 0.563, 8.736], [2.406, 9.375, 11.629], [8.272, 8.259, 8.604], [4.219, 6.012, 6.654], [7.773, 5.666, 7.748], [6.551, 6.678, 5.729], [0.872, 2.673, 10.606], [4.804, 3.992, 10.82], [10.391, 3.685, 9.702], [0.819, 9.331, 6.561], [2.987, 8.203, 15.184], [2.749, 7.837, 8.076], [1.814, 3.294, 5.995], [7.4, 1.091, 14.059], [3.259, 1.762, 18.294], [0.129, 4.164, 17.592], [6.604, 7.115, 12.584], [6.122, 5.792, 13.491], [6.019, 4.172, 6.384], [0.948, 5.666, 8.334], [7.924, 9.52, 9.603], [6.637, 10.417, 9.142], [9.992, 1.498, 7.483], [0.739, 5.286, 13.223], [1.41, 1.772, 5.585], [3.916, 3.154, 9.692], [2.364, 9.515, 6.11], [7.235, 5.285, 6.239], [6.336, 1.683, 11.785], [2.45, 3.267, 10.412], [0.855, 7.818, 9.747], [8.516, 6.06, 15.271], [7.786, 7.191, 11.485], [4.112, 3.984, 8.301], [5.928, 7.349, 8.249], [10.37, 1.303, 5.901], [7.262, 6.33, 10.185], [0.394, 2.502, 12.081], [1.483, 3.366, 7.593], [7.877, 8.776, 11.067], [4.912, 9.493, 10.645], [6.94, 5.933, 14.861], [3.478, 4.685, 18.335], [8.346, 4.826, 5.122], [10.41, 6.644, 18.462], [3.388, 5.423, 22.067], [10.387, 0.172, 22.064], [8.809, 4.036, 19.822], [6.887, 7.95, 21.877], [5.39, 4.032, 19.618], [1.977, 5.834, 16.237], [3.238, 8.094, 19.751], [5.039, 7.257, 20.237], [10.379, 1.414, 18.364], [6.499, 9.582, 18.568], [10.388, 3.949, 23.453], [3.69, 9.775, 18.743], [8.636, 2.655, 23.824], [8.602, 1.484, 20.223], [1.638, 1.285, 22.347], [1.63, 1.564, 20.289], [5.137, 7.907, 23.833], [3.388, 3.947, 23.45], [5.186, 3.534, 16.339], [5.14, 1.284, 22.347], [9.042, 4.519, 15.198], [1.722, 6.723, 20.221], [7.325, 4.099, 17.772], [3.386, 2.696, 21.864], [8.645, 0.14, 18.515], [5.228, 1.532, 20.091], [1.642, 5.095, 23.884], [3.388, 0.169, 22.061], [8.638, 6.541, 22.364], [1.637, 2.655, 23.818], [6.763, 6.482, 18.454], [1.623, 5.553, 18.316], [8.638, 10.352, 23.881], [10.389, 5.425, 22.071], [6.89, 7.996, 19.742], [10.387, 9.204, 23.46], [1.697, 0.265, 18.644], [2.772, 2.496, 15.191], [5.138, 2.654, 23.819], [10.38, 2.7, 21.866], [8.613, 5.6, 18.426], [5.138, 5.094, 23.883], [10.39, 8.107, 19.811], [10.379, 7.952, 21.878], [8.635, 7.908, 23.839], [5.09, 2.397, 14.024], [6.886, 2.698, 21.864], [8.651, 6.688, 16.696], [8.637, 1.288, 22.35], [7.059, 2.893, 19.615], [5.14, 6.536, 22.361], [6.889, 3.947, 23.452], [8.623, 9.205, 19.95], [7.073, 1.538, 18.054], [1.593, 9.302, 20.1], [5.111, 0.58, 18.21], [3.388, 9.203, 23.456], [6.89, 5.423, 22.069], [1.639, 10.35, 23.878], [10.46, 2.839, 19.731], [5.137, 10.35, 23.879], [1.635, 7.908, 23.831], [8.64, 5.096, 23.885], [5.39, 5.049, 17.672], [3.469, 3.113, 19.713], [6.888, 9.202, 23.459], [1.578, 4.051, 19.799], [1.638, 6.538, 22.361], [6.889, 0.17, 22.064], [3.386, 7.948, 21.876], [8.599, 6.739, 20.224], [2.826, 4.86, 12.522], [9.673, 1.074, 13.428], [0.539, 3.801, 15.502], [6.898, 4.463, 12.791], [10.491, 9.184, 16.015], [4.568, 5.736, 13.456], [6.772, 3.505, 11.069], [4.742, 0.958, 16.209], [0.472, 10.069, 14.267], [0.52, 7.816, 12.358], [7.721, 2.486, 15.972], [9.406, 6.998, 14.267], [9.983, 2.137, 15.348], [8.829, 10.311, 16.479], [2.707, 7.412, 17.898], [1.597, 10.333, 16.672], [2.768, 0.001, 14.842], [4.206, 8.582, 12.322], [10.426, 9.431, 18.293], [4.618, 6.443, 16.483]]}, "structure_after_r2SCAN": {"cell_angstrom": [10.5, 10.5, 29.0], "elements": "O Si Si Si O O O Si O O O Si Si O Si O Si Si Si O Si O O Si O O O Si Si O O O O O Si O O Si O O Si O O O O Si O O Si O O O O Si O Si O O O Si Si O O Si O O O O O O O O O O O O O O O Hf O O O Hf O O O Hf O O Hf O Hf O O O O Hf O O O Hf O O Hf O O Hf Hf Hf O O O Hf O Hf O O O O O Hf Hf Hf Hf O O O Hf Hf O O Hf O O O Hf Hf Hf O Hf O O O Ca Ca Po O Po O Po O O O Ca O O O O O Ca Po O O", "tags": "00111100000110111001000110100110001110100111110011010100111110001101111012212111111212121221211121122221122121122121221212122111122212221121222111111111111111111111", "positions_angstrom": [[3.377, 3.662, 5.792], [4.443, 4.417, 6.776], [7.395, 6.92, 8.669], [4.17, 3.223, 15.391], [8.848, 6.43, 12.07], [2.757, 7.116, 11.6], [4.053, 10.207, 8.241], [3.452, 9.07, 7.238], [10.32, 10.194, 5.606], [0.429, 7.787, 6.889], [9.6, 4.135, 7.104], [5.737, 1.603, 13.474], [4.954, 0.096, 9.538], [0.727, 4.237, 5.149], [2.99, 7.811, 16.171], [4.57, 1.707, 9.677], [1.547, 8.129, 11.215], [1.226, 7.245, 8.238], [0.24, 4.218, 8.222], [4.706, 10.824, 13.386], [5.361, 7.169, 6.721], [0.87, 9.965, 8.061], [9.397, 2.346, 5.115], [10.082, 6.891, 13.064], [0.84, 1.307, 9.817], [4.699, 8.564, 6.334], [9.112, 0.073, 9.506], [9.644, 3.925, 5.517], [10.428, 0.563, 8.736], [2.258, 9.574, 11.663], [8.251, 8.293, 8.57], [4.219, 6.012, 6.654], [7.773, 5.666, 7.748], [6.551, 6.678, 5.729], [0.867, 2.721, 10.613], [4.779, 4.116, 10.79], [10.361, 3.691, 9.686], [0.819, 9.331, 6.561], [2.93, 8.878, 14.913], [2.749, 7.837, 8.076], [1.814, 3.294, 5.995], [7.116, 1.676, 14.261], [3.104, 2.675, 18.212], [-0.116, 5.082, 17.708], [6.321, 7.319, 12.42], [5.919, 6.147, 13.538], [6.019, 4.172, 6.384], [0.948, 5.666, 8.334], [7.878, 9.562, 9.562], [6.557, 10.41, 9.162], [9.992, 1.498, 7.483], [0.545, 5.682, 13.484], [1.41, 1.772, 5.585], [3.908, 3.19, 9.712], [2.364, 9.515, 6.11], [7.235, 5.285, 6.239], [6.295, 1.944, 11.879], [2.43, 3.294, 10.382], [0.875, 7.843, 9.734], [8.318, 6.824, 15.288], [7.639, 7.313, 11.492], [4.112, 3.984, 8.301], [5.928, 7.349, 8.249], [10.37, 1.303, 5.901], [7.298, 6.374, 10.181], [0.41, 2.708, 12.107], [1.483, 3.366, 7.593], [7.843, 8.854, 11.03], [4.785, 9.625, 10.792], [6.775, 6.563, 14.828], [3.312, 5.544, 18.214], [8.346, 4.826, 5.122], [10.258, 7.594, 18.355], [3.244, 6.35, 22.004], [10.242, 1.099, 22.001], [8.615, 4.94, 19.814], [6.742, 8.877, 21.814], [5.228, 4.904, 19.51], [1.771, 6.691, 16.165], [3.101, 8.997, 19.687], [4.883, 8.156, 20.165], [10.241, 2.339, 18.273], [6.321, 10.451, 18.51], [10.243, 4.876, 23.39], [3.541, 10.678, 18.7], [8.491, 3.582, 23.761], [8.464, 2.382, 20.13], [1.493, 2.213, 22.284], [1.488, 2.491, 20.204], [4.992, 8.835, 23.769], [3.244, 4.874, 23.387], [5.101, 4.32, 16.135], [4.994, 2.212, 22.284], [8.894, 5.307, 15.312], [1.583, 7.638, 20.119], [7.187, 4.953, 17.705], [3.241, 3.623, 21.8], [8.501, 1.026, 18.445], [5.074, 2.419, 20.015], [1.497, 6.022, 23.821], [3.243, 1.096, 21.998], [8.493, 7.468, 22.301], [1.492, 3.582, 23.754], [6.585, 7.306, 18.422], [1.472, 6.462, 18.298], [8.493, 11.279, 23.818], [10.244, 6.352, 22.008], [6.731, 8.869, 19.675], [10.242, 10.132, 23.396], [1.559, 1.159, 18.606], [2.63, 3.513, 14.957], [4.993, 3.581, 23.756], [10.235, 3.627, 21.803], [8.479, 6.475, 18.402], [4.993, 6.021, 23.819], [10.241, 9.015, 19.763], [10.234, 8.879, 21.815], [8.49, 8.836, 23.776], [4.794, 2.894, 13.851], [6.742, 3.625, 21.801], [8.411, 7.578, 16.65], [8.492, 2.215, 22.286], [6.904, 3.768, 19.573], [4.995, 7.464, 22.297], [6.744, 4.874, 23.389], [8.461, 10.102, 19.863], [6.908, 2.402, 17.974], [1.464, 10.205, 20.057], [4.953, 1.466, 18.161], [3.243, 10.13, 23.393], [6.745, 6.35, 22.006], [1.494, 11.277, 23.815], [10.302, 3.767, 19.664], [4.992, 11.277, 23.816], [1.49, 8.836, 23.768], [8.495, 6.023, 23.822], [5.257, 5.867, 17.583], [3.296, 4.004, 19.654], [6.743, 10.13, 23.395], [1.438, 4.981, 19.771], [1.493, 7.465, 22.298], [6.744, 1.097, 22.001], [3.241, 8.875, 21.812], [8.466, 7.65, 20.148], [2.651, 4.967, 12.881], [9.425, 1.627, 13.591], [0.341, 4.561, 15.616], [6.664, 4.749, 12.952], [10.391, 9.917, 16.072], [4.367, 6.096, 13.588], [6.685, 3.77, 11.239], [4.442, 1.776, 16.138], [0.336, 10.664, 14.26], [0.305, 8.046, 12.225], [7.483, 3.368, 15.938], [9.251, 7.667, 14.237], [9.788, 2.937, 15.292], [8.732, 11.048, 16.415], [2.603, 8.31, 17.765], [1.506, 11.11, 16.619], [2.599, 0.74, 14.738], [3.977, 8.856, 12.578], [10.312, 10.364, 18.284], [4.48, 7.232, 16.358]]}, "run_times": ["melt and quench of 2 cells with the learned potential PET-MAD, 64 runs (164 atoms): 1,978 to 8,835 s each on 4 vCPUs (AMD EPYC, Intel Xeon).", "r²SCAN relaxation, 127 runs (164 atoms): 495 to 2,556 s each on 16 vCPUs (AMD EPYC, Intel Xeon).", "HSE06 single point, 4 runs (164 atoms): 1,406 to 2,789 s each on 16 vCPUs (Intel Xeon)."]}